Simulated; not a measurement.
{"formula": "CePO4", "space_group": "P2_1/c", "property": "band gap", "method": {"name": "HSE06, without phonons or spin–orbit coupling", "program": "dft", "known_error": "We have no test on such magnets, and in our tests on 44 magnetic insulators of 3d metals HSE06 missed the measured gap by 0.7 eV on average."}, "notes": ["Coordinates of k are in the reciprocal axes of the conventional cell.", "The remaining notes are on the crystal's structure and ground state.", "r²SCAN+U can choose the wrong magnetic order, or give one to a crystal that really has none."], "caution": "The crystal's structure or ground state is in some doubt; see the notes after the results.", "structure": {"cell": {"a": 6.478, "b": 7.049, "c": 8.223, "beta": 126.26}, "sites": [["Ce", "4e", 0.1841, 0.1594, 0.2846], ["P", "4e", 0.3069, 0.6632, 0.1946], ["O", "4e", 0.1158, 0.6691, 0.6174], ["O", "4e", 0.1926, 0.5065, 0.2495], ["O", "4e", 0.3318, 0.6058, 0.0261], ["O", "4e", 0.4186, 0.2141, 0.1284]], "relaxed_in": "r²SCAN+U (U = 1 eV on Ce)", "starting_structure": "a measured one from the Crystallography Open Database"}, "values": {"band_gap_eV": 4.64, "gap_type": "direct", "valence_top_at": "zone-boundary point k = (0.5, 0, 0)", "conduction_bottom_at": "zone-boundary point k = (0.5, 0, 0)", "least_direct_gap_eV": 4.64, "sizes_of_the_largest_moments_within_atomic_spheres_μB": {"Ce": 0.95}}, "ground_state": {"method": "r²SCAN+U", "program": "dft", "energy_above_hull_meV_per_atom": 0, "band_gap_eV": 1.93, "magnetic_order": "ferromagnetic", "kind_of_order_is_decided_in_this_method": false}, "notes_on_the_results": {"notes": ["Both edges belong to the majority spin.", "The valence bands are as high at the zone-boundary point k = (0.5, 0.5, 0), to within 0.01 eV.", "The remaining notes are on the crystal's structure and ground state.", "One compound that might be among its lowest competing phases, Ce₁₆O₂₇ (from the Materials Project, space group P1, with 86 atoms in its primitive cell), went uncalculated, so the energy above the hull may be too low.", "The magnetic order is undecided, since the lowest states are too close to rank with confidence.", "The gap depends on the order: in r²SCAN+U and on the same k-points, another state, with opposed spins and no net moment, has a gap that is 0.07 eV wider."]}, "run_times": {"this_property": ["HSE06 single point with band energies (24 atoms, 24 k-points, bands at 5 k-points, spin-polarised): 13 min on 16 vCPUs (AMD EPYC)."]}}